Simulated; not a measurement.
{"formula": "LiGaO2", "space_group": "R-3m", "property": "effective masses", "method": {"name": "r²SCAN without spin–orbit coupling or phonons, as the bare bands' conductivity masses, averaged over each edge's carriers at 300 K", "program": "The DFT code and BoltzTraP2 26.3.1", "known_error": "In our tests against HSE06 with spin–orbit coupling, r²SCAN's mean masses were 8% off for the electrons of 12 semiconductors and 13% off for the holes of nine, which were mostly too light."}, "notes": ["A carrier's mass is the harmonic mean over directions.", "The distance to the next band is the least at one k-point, among the states within 0.1 eV of the edge.", "Coordinates of k are in the reciprocal axes of the conventional cell.", "The remaining notes are on the crystal's structure and ground state.", "The measured crystal that matches it was made under high pressure, and may be only metastable at normal pressure.", "A real form can lie above another if it is made at high pressure or temperature. DFT can also misrank two forms, as r²SCAN puts rutile above anatase, and hcp Co above bcc.", "The gap in r²SCAN is typically 20 to 30% too narrow, by our tests."], "caution": "Some of these results are doubtful; see the notes after them.", "values": {"electron_mass_mₑ": 0.43, "electron_masses_by_direction_mₑ": {"in the ab plane": 0.38, "along c": 0.58}, "electron_density_of_states_mass_mₑ": 0.43, "effective_density_of_conduction_states_at_300_K_per_cm3": 7.1e+18, "conduction_bottom_at": "Γ", "distance_to_the_next_conduction_band_eV": 2.93, "hole_mass_mₑ": 1.6, "hole_masses_by_direction_mₑ": {"in the ab plane": 1.7, "along c": 1.3}, "hole_density_of_states_mass_mₑ": 11, "effective_density_of_valence_states_at_300_K_per_cm3": 8.8e+20, "valence_top_at": "near k = (0.17, 0.18, 0.01)", "distance_to_the_next_valence_band_eV": 0.11}, "structure": {"cell": {"a": 2.908, "c": 14.408}, "sites": [["Li", "3a", 0, 0, 0], ["Ga", "3b", 0, 0, 0.5], ["O", "6c", 0, 0, 0.2415]], "relaxed_in": "r²SCAN", "starting_structure": "a measured one from the Crystallography Open Database"}, "ground_state": {"method": "r²SCAN", "program": "dft", "energy_above_hull_meV_per_atom": 38, "magnetic_order": "none"}, "notes_on_the_results": {"notes": ["HSE06 puts the valence top near k = (0, 0.16, 1.19), so the holes' masses may differ from these.", "The remaining notes are on the crystal's structure and ground state.", "The crystal lies 38 meV per atom above another structure of this formula, a measured one (COD 1526802) in space group Pna2_1."]}, "run_times": {"this_property": ["r²SCAN single point with band energies, 6 runs (4 atoms, 256 k-points): from 4 s (bands at 257 k-points) to 7 s (bands at 320 k-points) on 4 vCPUs (AMD EPYC), summing to 31 s.", "BoltzTraP2, band interpolation and Boltzmann transport (4 atoms, 6 bands, 655 irreducible k-points): 15 s on 4 vCPUs (AMD EPYC).", "Together these used 3.1 vCPU-minutes."]}}